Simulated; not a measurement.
{"formula": "PtGa3", "space_group": "Cmcm", "property": "orbital make-up of the electronic states", "method": {"name": "r²SCAN, with Löwdin's projections of the states", "program": "our DFT code", "known_error": "In our tests on 61 crystals, our DFT code and VASP agreed within 0.05 eV on a centre and 1 point on a share nine times in ten, but another choice of orbitals often changes a share by 10 to 60% of itself, and typically moves a centre by 0.1 eV, or by 0.3 for an early metal's d and 0.7 for a metal's p."}, "notes": ["Our DFT code projects the states on free atoms' orbitals, made orthogonal by Löwdin's method, and our own script averages over energy, so counts and shares are approximate.", "A shell's centre is the mean energy of the middle 80% of its filled states, over all its element's atoms, and its marks are the means around their 10% and 90% points. Its count includes its share of the bonds, so a formally empty shell has one too.", "Energies are from the Fermi level, and states are counted down to −12 eV, or −17 for Ga 4s and Ga 4p. A shell may have gaps between its marks, so its centre is a mean and needn't be a level. Weight in a distant band can pull a mark far out, and the centre too.", "Densities of states are of both spins, and are converged to about 5%, except beside narrow peaks and in dips. Those at the Fermi level are averaged over about 0.1 eV, so beside a steep edge they take in its tail.", "The rest of the states lies in shells that aren't named, such as most elements' outer s, or in no orbital, as between the atoms. Most metals' empty p shells aren't projected on, so their neighbours' counts and shares take in part of that weight.", "These states are calculated without spin–orbit coupling, which would split Pt 5d."], "structure": {"cell": {"a": 3.754, "b": 8.753, "c": 8.113}, "sites": [["Pt", "4c", 0, 0.2112, 0.25], ["Ga", "4c", 0, 0.9219, 0.25], ["Ga", "8f", 0, 0.3624, 0.5391]], "relaxed_in": "r²SCAN", "starting_structure": "a calculated one from the Alexandria database"}, "values": {"filled_shells": {"Pt 5d": {"electrons_per_atom": 8.9, "centre_eV": -4.33, "lower_mark_eV": -6.3, "upper_mark_eV": -2.5}, "Ga 4s": {"electrons_per_atom": 1.1, "centre_eV": -6.38, "lower_mark_eV": -10.3, "upper_mark_eV": -1.6}, "Ga 4p": {"electrons_per_atom": 2.0, "centre_eV": -4.35, "lower_mark_eV": -9.2, "upper_mark_eV": -0.8}}, "states_at_the_fermi_level_per_eV_per_atom": 0.24, "mean_states_per_eV_per_atom_in_ranges_from_the_fermi_level": {"−1.5 to 0 eV": 0.31, "−0.3 to 0 eV": 0.28, "0 to 0.3 eV": 0.23, "0 to 1.5 eV": 0.27}, "shares_at_the_fermi_level_percent": {"Ga 4p": 63, "Ga 4s": 17, "Pt 5d": 13, "the rest": 7}, "states_at_the_fermi_level_per_eV_per_atom_of_its_element": {"Pt 5d": 0.13, "Ga 4s": 0.056, "Ga 4p": 0.2}}, "ground_state": {"method": "r²SCAN", "program": "our DFT code", "energy_above_hull_meV_per_atom": 30, "magnetic_order": "none"}, "notes_on_the_results": {"notes": ["Within 1.5 eV of the Fermi level the density of states, per eV and atom and averaged over about 0.1 eV, is highest (0.40) at +1.10 eV. Within 1.5 eV of the Fermi level it is lowest (0.17) at +0.65 eV."]}, "run_times": {"this_property": ["Our DFT code, r²SCAN single point with density of states (8 atoms, 500 k-points, 2,888-point k-mesh for the density of states): 25 s on 16 vCPUs (AMD EPYC)."]}}